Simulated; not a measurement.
{"material": "Ni₂P on AlGaN₂(0001)", "family": "contacts to nitride semiconductors", "design": {"semiconductor": "AlGaN2", "face": "(0001)", "contact": "Ni2P"}, "name": "Ni₂P on AlGaN₂(0001)", "semiconductor": "AlGaN2", "semiconductor_face": "(0001)", "contact": "Ni2P", "contact_structure": "relaxed from COD 1537576", "contact_space_group": "P-62m", "spin": "none, so any magnetic order is left out", "terminating_element": null, "segregated_element": null, "method": "Periodic cells of alternating semiconductor and contact, each with two interfaces and its own orientation of the contact, which takes the strain. The learned potential PET-MAD chose each cell's endings and arrangement. Our DFT code then relaxed all but the semiconductor's middle in r²SCAN (PAW, 480 eV). A barrier joins r²SCAN's Fermi level to the bulk's HSE06 band edges through the electrostatic potential in that middle, with spin–orbit coupling in the valence edge. It is the named face's, and the interface energy is the mean of that face's and the opposite one's. The interface energy is against the bulk semiconductor and the strained contact, whose strain energy is the learned potential's, at the chemical potentials given, which are in the middle of any range that is left free, and against the pure element for any added atoms. That with no reservoir has each cell at the potentials that favour it least, of those that the two crystals allow with the difference between the two mixed elements held as given. A relaxation has settled once its forces are under 0.12 eV/Å and the next step promises under 0.03 eV, or once they are under 0.35 eV/Å and two steps have gained under 0.03 eV.", "check_against_measurements": {"summary": "This method failed its comparison with measurements on such contacts. Against published electron barriers of 13 contacts on GaN and AlN, it was 1.16 eV off (root mean square), though studies of n-type and p-type layers differ by more than that among themselves. Within one study, the difference between two contacts was 1.00 eV off, which is worse than the 0.42 eV of predicting none. AlGaN₂, BN, most compounds and interface energies are unchecked. That comparison came before the search was made to favour stoichiometric faces, and a rerun of most of its cases was still worse than predicting none. The calculated gaps of GaN and AlN are 3.15 and 5.61 eV, against a measured 3.43 (Liu et al., MRS Proceedings) and 6.02 (Physical Review B 82, 075208, 2010). So these values are this method's, and aren't known to be a real contact's.", "properties": {}}, "notes": ["across this face the ordered alloy is a stack of pure planes, and each face is tried with only three of its four endings, so which parent compound's layer the contact meets, and a surplus of up to a plane, needn't be a preference", "on this polar face the barrier is rough, as the potential's slope in the semiconductor's middle is followed in a straight line to the face", "every interface is clean and at 0 K; the search lets the outer 3 to 4 Å of each crystal mix, which for a reactive metal can take up most or all of the contact, as that may be only 11 Å thick", "the search is short and can miss the lowest arrangement, and the barriers have no image lowering or band bending", "the k-mesh is shifted to leave out the zone's centre, so states at a band's very edge aren't sampled; a negative barrier means that the Fermi level lies in the band, and its size is rough", "VASP supplied the band edges' small steps from the k-mesh to the true extrema, and the spin–orbit shift", "the two mixed elements' chemical potentials differ as the energies of formation of AlN and GaN do, or as nearly as the contact allows", "in choosing the cells, any more or less N than a stoichiometric face has was priced at whichever end of the semiconductor's range of chemical potentials favours it least", "AlGaN₂ is an ordered crystal, which stands for the alloy with equal parts", "the search could add or remove outer atoms, so the element that meets the contact needn't be the one that usually ends this face"], "electron_barrier_eV": 2.4, "hole_barrier_eV": 1.78, "hse06_band_gap_eV": 4.18, "interface_energy_J_per_m2": 1.01, "interface_energy_with_no_reservoir_J_per_m2": 1.18, "values_are": "means over the cells", "cells_without_a_result": 0, "barrier_standard_error_eV": 0.19, "barrier_standard_error_is": "from the 0.27 eV by which such a contact's cells usually scatter", "chemical_potentials_against_the_elements_eV": {"Al": -2.6, "Ga": -0.65, "N": -0.65, "Ni": -0.37, "P": -0.74}, "cells": [{"contact_face": "(10-10)", "contact_strains_percent": [-6.2, -6.2], "area_angstrom2": 34.3, "formula": "Al16Ga20N36Ni38P20", "electron_barrier_eV": 2.48, "hole_barrier_eV": 1.7, "interface_energy_J_per_m2": 1.01, "rough_electron_barrier_at_the_opposite_face_eV": 1.18, "k_mesh": [6, 6, 1], "largest_force_eV_per_angstrom": 0.085, "relaxation_settled": true, "thickest_mixed_layer_angstrom": 0.0, "contact_atoms": 58, "contact_atoms_over_3.6_angstrom_from_the_semiconductors": 46, "structure_from_the_learned_potential": {"lattice_angstrom": [[6.291, 0.0, 0.0], [-3.145, 5.448, 0.0], [3.156, -0.798, 41.574]], "species": ["Ni", "Ni", "P", "P", "Ni", "Ni", "Ni", "Ni", "P", "P", "N", "N", "N", "N", "Ga", "Ga", "Ga", "Ga", "N", "N", "N", "N", "Al", "Al", "Al", "Al", "N", "N", "N", "N", "Ga", "Ga", "Ga", "Ga", "N", "N", "N", "N", "Al", "Al", "Al", "Al", "N", "N", "N", "N", "Ga", "Ga", "Ga", "Ga", "N", "N", "N", "N", "Al", "Al", "Al", "Al", "N", "N", "N", "N", "Ga", "Ga", "Ga", "Ga", "N", "N", "N", "N", "Al", "Al", "Al", "Al", "N", "N", "N", "N", "Ga", "Ga", "Ga", "Ga", "P", "P", "Ni", "Ni", "Ni", "Ni", "Ni", "Ni", "P", "P", "Ni", "Ni", "Ni", "Ni", "P", "P", "Ni", "Ni", "Ni", "Ni", "P", "P", "Ni", "Ni", "Ni", "Ni", "P", "P", "Ni", "Ni", "Ni", "Ni", "P", "P", "Ni", "Ni", "Ni", "Ni", "P", "P", "Ni", "Ni", "Ni", "Ni", "P", "P", "Ni", "Ni"], "cartesian_positions_angstrom": [[3.14, 3.595, -14.546], [-0.005, 3.595, -14.546], [4.712, 2.051, -14.119], [1.566, 2.051, -14.119], [-1.576, 5.437, -13.631], [1.57, 5.437, -13.631], [-1.57, 3.361, -12.389], [1.571, 3.361, -12.389], [3.145, 4.928, -12.212], [-0.001, 4.93, -12.212], [0.001, 5.43, -10.549], [3.147, 5.429, -10.549], [-1.572, 2.744, -10.532], [1.573, 2.744, -10.532], [3.146, 1.856, -9.935], [0.001, 1.855, -9.935], [-1.571, 4.505, -9.782], [1.574, 4.505, -9.782], [0.0, 1.806, -7.943], [3.146, 1.806, -7.943], [-1.572, 4.55, -7.872], [1.573, 4.55, -7.872], [4.718, 2.706, -7.328], [1.573, 2.706, -7.328], [3.146, 0.018, -7.293], [0.0, 0.018, -7.293], [-0.001, 0.004, -5.423], [-1.574, 2.722, -5.443], [3.144, 0.004, -5.423], [1.572, 2.722, -5.443], [1.572, 4.538, -4.752], [3.145, 1.82, -4.75], [-1.573, 4.538, -4.752], [-0.001, 1.82, -4.75], [1.573, 4.54, -2.798], [3.145, 1.816, -2.798], [-1.573, 4.54, -2.798], [0.0, 1.816, -2.798], [0.0, 0.0, -2.226], [-1.573, 2.724, -2.226], [3.145, 0.0, -2.226], [1.573, 2.724, -2.226], [0.0, 0.0, -0.334], [-1.573, 2.724, -0.334], [3.145, 0.0, -0.334], [1.573, 2.724, -0.334], [1.573, 4.54, 0.334], [3.145, 1.816, 0.334], [-1.573, 4.54, 0.334], [0.0, 1.816, 0.334], [1.573, 4.54, 2.3], [3.145, 1.816, 2.3], [-1.573, 4.54, 2.3], [0.0, 1.816, 2.3], [0.0, 0.0, 2.872], [-1.573, 2.724, 2.872], [3.145, 0.0, 2.872], [1.573, 2.724, 2.872], [-0.001, 0.003, 4.767], [-1.574, 2.722, 4.77], [3.144, 0.003, 4.768], [1.572, 2.722, 4.77], [1.572, 4.541, 5.42], [3.144, 1.818, 5.432], [-1.574, 4.541, 5.42], [-0.001, 1.817, 5.432], [1.573, 4.539, 7.382], [-1.573, 4.539, 7.382], [0.0, 1.817, 7.411], [3.145, 1.818, 7.411], [-0.0, 5.436, 7.956], [3.145, 5.436, 7.957], [1.572, 2.738, 7.961], [-1.572, 2.738, 7.961], [-0.001, 5.426, 9.845], [3.144, 5.425, 9.848], [1.57, 2.75, 9.88], [-1.573, 2.75, 9.88], [3.144, 1.812, 10.442], [-0.001, 1.811, 10.447], [1.57, 4.557, 10.626], [-1.573, 4.557, 10.626], [3.143, 1.307, 12.802], [-0.002, 1.281, 12.809], [1.556, 5.277, 13.007], [-1.561, 5.277, 13.008], [-0.002, 3.434, 13.253], [3.143, 3.454, 13.259], [4.713, 1.843, 14.405], [1.574, 1.843, 14.405], [1.567, 3.921, 14.77], [-1.572, 3.921, 14.77], [-0.003, 0.029, 15.154], [3.142, 0.03, 15.167], [-0.003, 2.69, 16.266], [3.143, 2.681, 16.273], [4.719, 1.146, 16.554], [1.566, 1.146, 16.555], [1.575, 4.52, 16.932], [-1.578, 4.52, 16.932], [-0.002, 0.51, 18.477], [3.143, 0.515, 18.474], [3.144, 3.829, 18.402], [-0.002, 3.836, 18.398], [4.72, 2.38, 18.369], [1.568, 2.38, 18.369], [1.571, 4.455, 19.911], [-1.572, 4.455, 19.911], [4.718, 1.089, 20.188], [1.572, 1.089, 20.188], [3.144, 2.611, 20.482], [-0.001, 2.612, 20.485], [3.146, 5.332, 21.765], [0.0, 5.332, 21.766], [1.573, 3.815, 22.046], [-1.572, 3.815, 22.046], [1.574, 1.722, 22.318], [4.72, 1.722, 22.318], [3.147, 3.257, 23.66], [0.002, 3.257, 23.66], [3.148, 1.123, 23.833], [0.003, 1.123, 23.833], [1.576, 5.116, 23.913], [-1.57, 5.116, 23.913], [1.576, 1.863, 25.248], [4.722, 1.863, 25.248], [1.578, 3.934, 25.738], [-1.567, 3.934, 25.738], [0.005, 5.509, 26.063], [3.151, 5.509, 26.063]]}, "structure_relaxed_in_r2scan": {"lattice_angstrom": [[6.291, 0.0, 0.0], [-3.145, 5.448, 0.0], [3.148, -0.845, 41.547]], "species": ["Ni", "Ni", "P", "P", "Ni", "Ni", "Ni", "Ni", "P", "P", "N", "N", "N", "N", "Ga", "Ga", "Ga", "Ga", "N", "N", "N", "N", "Al", "Al", "Al", "Al", "N", "N", "N", "N", "Ga", "Ga", "Ga", "Ga", "N", "N", "N", "N", "Al", "Al", "Al", "Al", "N", "N", "N", "N", "Ga", "Ga", "Ga", "Ga", "N", "N", "N", "N", "Al", "Al", "Al", "Al", "N", "N", "N", "N", "Ga", "Ga", "Ga", "Ga", "N", "N", "N", "N", "Al", "Al", "Al", "Al", "N", "N", "N", "N", "Ga", "Ga", "Ga", "Ga", "P", "P", "Ni", "Ni", "Ni", "Ni", "Ni", "Ni", "P", "P", "Ni", "Ni", "Ni", "Ni", "P", "P", "Ni", "Ni", "Ni", "Ni", "P", "P", "Ni", "Ni", "Ni", "Ni", "P", "P", "Ni", "Ni", "Ni", "Ni", "P", "P", "Ni", "Ni", "Ni", "Ni", "P", "P", "Ni", "Ni", "Ni", "Ni", "P", "P", "Ni", "Ni"], "cartesian_positions_angstrom": [[3.146, 3.572, -14.481], [0.0, 3.572, -14.481], [4.718, 2.039, -14.077], [1.573, 2.039, -14.077], [-1.572, 5.429, -13.618], [1.573, 5.429, -13.618], [-1.573, 3.382, -12.364], [1.573, 3.382, -12.364], [3.146, 4.902, -12.216], [0.001, 4.902, -12.216], [-0.0, 5.427, -10.536], [3.145, 5.427, -10.536], [-1.573, 2.75, -10.486], [1.572, 2.75, -10.486], [3.145, 1.852, -9.943], [-0.0, 1.853, -9.943], [-1.573, 4.513, -9.784], [1.573, 4.513, -9.784], [-0.0, 1.806, -7.929], [3.145, 1.806, -7.929], [-1.573, 4.552, -7.86], [1.573, 4.552, -7.86], [4.718, 2.707, -7.336], [1.573, 2.707, -7.336], [3.145, 0.019, -7.296], [-0.0, 0.019, -7.296], [-0.0, 0.003, -5.414], [-1.573, 2.722, -5.437], [3.145, 0.003, -5.414], [1.573, 2.722, -5.437], [1.573, 4.537, -4.757], [3.145, 1.82, -4.756], [-1.573, 4.537, -4.757], [-0.0, 1.82, -4.756], [1.573, 4.54, -2.798], [3.145, 1.816, -2.798], [-1.573, 4.54, -2.798], [0.0, 1.816, -2.798], [0.0, 0.0, -2.226], [-1.573, 2.724, -2.226], [3.145, 0.0, -2.226], [1.573, 2.724, -2.226], [0.0, 0.0, -0.334], [-1.573, 2.724, -0.334], [3.145, 0.0, -0.334], [1.573, 2.724, -0.334], [1.573, 4.54, 0.334], [3.145, 1.816, 0.334], [-1.573, 4.54, 0.334], [0.0, 1.816, 0.334], [1.573, 4.54, 2.3], [3.145, 1.816, 2.3], [-1.573, 4.54, 2.3], [0.0, 1.816, 2.3], [0.0, 0.0, 2.872], [-1.573, 2.724, 2.872], [3.145, 0.0, 2.872], [1.573, 2.724, 2.872], [-0.0, 0.009, 4.757], [-1.573, 2.728, 4.759], [3.145, 0.009, 4.757], [1.572, 2.728, 4.759], [1.572, 4.547, 5.425], [3.145, 1.824, 5.437], [-1.573, 4.547, 5.425], [-0.0, 1.824, 5.437], [1.572, 4.553, 7.37], [-1.573, 4.553, 7.37], [-0.0, 1.832, 7.396], [3.145, 1.832, 7.396], [-0.0, 5.45, 7.966], [3.145, 5.45, 7.966], [1.572, 2.752, 7.973], [-1.573, 2.752, 7.973], [-0.0, 5.446, 9.838], [3.145, 5.446, 9.838], [1.572, 2.77, 9.873], [-1.574, 2.77, 9.873], [3.145, 1.829, 10.463], [-0.001, 1.829, 10.462], [1.573, 4.583, 10.645], [-1.573, 4.583, 10.645], [3.139, 1.278, 12.789], [-0.006, 1.28, 12.788], [1.568, 5.263, 13.016], [-1.58, 5.263, 13.016], [-0.006, 3.42, 13.267], [3.139, 3.418, 13.267], [4.711, 1.8, 14.421], [1.564, 1.8, 14.421], [1.567, 3.885, 14.759], [-1.579, 3.885, 14.759], [-0.007, -0.016, 15.182], [3.139, -0.016, 15.181], [-0.007, 2.674, 16.303], [3.138, 2.675, 16.302], [4.712, 1.124, 16.56], [1.568, 1.124, 16.56], [1.566, 4.5, 16.936], [-1.578, 4.5, 16.936], [-0.004, 0.494, 18.406], [3.141, 0.493, 18.406], [3.14, 3.812, 18.404], [-0.005, 3.811, 18.404], [4.713, 2.366, 18.389], [1.568, 2.366, 18.389], [1.569, 4.454, 19.886], [-1.577, 4.454, 19.886], [4.714, 1.088, 20.201], [1.569, 1.088, 20.201], [3.14, 2.618, 20.54], [-0.005, 2.617, 20.539], [3.141, 5.351, 21.711], [-0.004, 5.351, 21.711], [1.569, 3.825, 22.059], [-1.576, 3.825, 22.059], [1.571, 1.732, 22.36], [4.716, 1.732, 22.36], [3.147, 3.259, 23.746], [0.001, 3.259, 23.746], [3.145, 1.119, 23.848], [0.0, 1.119, 23.848], [1.573, 5.126, 23.899], [-1.572, 5.126, 23.899], [1.574, 1.831, 25.276], [4.72, 1.831, 25.276], [1.575, 3.902, 25.715], [-1.57, 3.902, 25.715], [0.003, 5.47, 26.051], [3.148, 5.47, 26.051]]}}, {"contact_face": "(10-10)", "contact_strains_percent": [-6.2, -6.2], "area_angstrom2": 34.3, "formula": "Al16Ga20N36Ni38P20", "electron_barrier_eV": 2.32, "hole_barrier_eV": 1.87, "interface_energy_J_per_m2": 1.01, "rough_electron_barrier_at_the_opposite_face_eV": 1.07, "k_mesh": [6, 6, 1], "largest_force_eV_per_angstrom": 0.101, "relaxation_settled": true, "thickest_mixed_layer_angstrom": 0.0, "contact_atoms": 58, "contact_atoms_over_3.6_angstrom_from_the_semiconductors": 46, "structure_from_the_learned_potential": {"lattice_angstrom": [[6.291, 0.0, 0.0], [-3.145, 5.448, 0.0], [2.765, 0.221, 41.565]], "species": ["Ni", "Ni", "P", "P", "Ni", "Ni", "Ni", "Ni", "P", "P", "N", "N", "N", "N", "Ga", "Ga", "Ga", "Ga", "N", "N", "N", "N", "Al", "Al", "Al", "Al", "N", "N", "N", "N", "Ga", "Ga", "Ga", "Ga", "N", "N", "N", "N", "Al", "Al", "Al", "Al", "N", "N", "N", "N", "Ga", "Ga", "Ga", "Ga", "N", "N", "N", "N", "Al", "Al", "Al", "Al", "N", "N", "N", "N", "Ga", "Ga", "Ga", "Ga", "N", "N", "N", "N", "Al", "Al", "Al", "Al", "N", "N", "N", "N", "Ga", "Ga", "Ga", "Ga", "P", "P", "Ni", "Ni", "Ni", "Ni", "Ni", "Ni", "P", "P", "Ni", "Ni", "Ni", "Ni", "P", "P", "Ni", "Ni", "Ni", "Ni", "Ni", "Ni", "P", "P", "Ni", "Ni", "P", "P", "Ni", "Ni", "Ni", "Ni", "P", "P", "Ni", "Ni", "Ni", "Ni", "Ni", "Ni", "P", "P", "Ni", "Ni", "P", "P", "Ni", "Ni"], "cartesian_positions_angstrom": [[3.178, 1.793, -14.54], [-1.541, 4.517, -14.541], [0.576, 5.111, -14.112], [-0.997, 2.387, -14.112], [2.368, 4.078, -13.649], [0.795, 1.354, -13.649], [4.158, 3.048, -12.378], [2.585, 0.322, -12.378], [2.021, 2.464, -12.232], [-2.698, 5.189, -12.232], [1.592, 2.711, -10.575], [-3.126, 5.435, -10.574], [4.689, 2.739, -10.51], [3.116, 0.015, -10.51], [-0.04, 1.838, -9.925], [1.533, 4.561, -9.924], [3.202, 1.782, -9.788], [-1.516, 4.506, -9.788], [0.003, 1.814, -7.955], [1.575, 4.538, -7.955], [-1.574, 4.54, -7.864], [3.144, 1.816, -7.864], [1.568, 2.727, -7.322], [6.286, 0.003, -7.322], [0.005, 5.444, -7.3], [4.724, 2.72, -7.3], [-0.006, 0.003, -5.441], [-1.569, 2.722, -5.427], [3.149, -0.002, -5.427], [1.567, 2.727, -5.441], [1.573, 4.54, -4.75], [3.143, 1.818, -4.756], [-1.575, 4.542, -4.756], [0.001, 1.816, -4.75], [1.573, 4.54, -2.798], [3.145, 1.816, -2.798], [-1.573, 4.54, -2.798], [0.0, 1.816, -2.798], [0.0, 0.0, -2.226], [-1.573, 2.724, -2.226], [3.145, 0.0, -2.226], [1.573, 2.724, -2.226], [0.0, 0.0, -0.334], [-1.573, 2.724, -0.334], [3.145, 0.0, -0.334], [1.573, 2.724, -0.334], [1.573, 4.54, 0.334], [3.145, 1.816, 0.334], [-1.573, 4.54, 0.334], [0.0, 1.816, 0.334], [1.573, 4.54, 2.3], [3.145, 1.816, 2.3], [-1.573, 4.54, 2.3], [0.0, 1.816, 2.3], [0.0, 0.0, 2.872], [-1.573, 2.724, 2.872], [3.145, 0.0, 2.872], [1.573, 2.724, 2.872], [-0.0, 0.001, 4.77], [-1.574, 2.725, 4.768], [3.144, 0.001, 4.767], [1.572, 2.724, 4.77], [1.57, 4.542, 5.424], [3.147, 1.816, 5.427], [-1.571, 4.54, 5.427], [-0.002, 1.818, 5.428], [1.571, 4.541, 7.392], [3.148, 1.815, 7.397], [-1.57, 4.539, 7.397], [-0.002, 1.818, 7.399], [1.576, 2.726, 7.948], [-3.144, 5.445, 7.948], [3.146, 0.0, 7.963], [4.714, 2.727, 7.966], [1.578, 2.728, 9.844], [-3.146, 5.443, 9.844], [3.148, -0.002, 9.873], [4.713, 2.726, 9.881], [0.003, 1.815, 10.47], [1.579, 4.537, 10.513], [3.145, 1.811, 10.582], [-1.569, 4.542, 10.582], [0.846, 1.33, 12.743], [2.624, 3.936, 12.809], [2.916, 1.808, 12.999], [-1.678, 4.747, 12.999], [0.762, 5.011, 13.181], [-0.975, 2.382, 13.275], [5.987, 0.21, 14.413], [1.24, 2.884, 14.414], [4.153, 1.196, 14.75], [-0.53, 3.979, 14.75], [3.614, 3.362, 15.099], [2.032, 0.643, 15.207], [-0.241, 1.954, 16.295], [1.28, 4.708, 16.237], [-2.876, 5.263, 16.55], [1.868, 2.584, 16.55], [-1.082, 4.222, 16.921], [3.666, 1.549, 16.921], [1.599, 0.889, 18.448], [3.202, 3.596, 18.474], [5.488, 0.431, 18.364], [0.796, 3.201, 18.364], [0.293, 5.277, 18.377], [-1.241, 2.531, 18.404], [-1.009, 4.223, 19.902], [3.701, 1.484, 19.902], [-2.817, 5.254, 20.179], [1.905, 2.536, 20.179], [1.367, 4.657, 20.487], [-0.201, 1.931, 20.469], [2.156, 0.567, 21.754], [3.731, 3.29, 21.752], [-0.458, 3.894, 22.038], [4.259, 1.169, 22.038], [1.352, 2.847, 22.311], [6.072, 0.125, 22.311], [0.813, 4.974, 23.67], [-0.76, 2.25, 23.668], [-1.584, 4.543, 23.896], [3.134, 1.819, 23.896], [2.662, 3.908, 23.825], [1.089, 1.185, 23.824], [1.243, 2.912, 25.246], [5.961, 0.188, 25.246], [-0.552, 3.949, 25.717], [4.167, 1.225, 25.717], [3.591, 3.373, 26.045], [2.018, 0.649, 26.045]]}, "structure_relaxed_in_r2scan": {"lattice_angstrom": [[6.291, 0.0, 0.0], [-3.145, 5.448, 0.0], [2.789, 0.204, 41.53]], "species": ["Ni", "Ni", "P", "P", "Ni", "Ni", "Ni", "Ni", "P", "P", "N", "N", "N", "N", "Ga", "Ga", "Ga", "Ga", "N", "N", "N", "N", "Al", "Al", "Al", "Al", "N", "N", "N", "N", "Ga", "Ga", "Ga", "Ga", "N", "N", "N", "N", "Al", "Al", "Al", "Al", "N", "N", "N", "N", "Ga", "Ga", "Ga", "Ga", "N", "N", "N", "N", "Al", "Al", "Al", "Al", "N", "N", "N", "N", "Ga", "Ga", "Ga", "Ga", "N", "N", "N", "N", "Al", "Al", "Al", "Al", "N", "N", "N", "N", "Ga", "Ga", "Ga", "Ga", "P", "P", "Ni", "Ni", "Ni", "Ni", "Ni", "Ni", "P", "P", "Ni", "Ni", "Ni", "Ni", "P", "P", "Ni", "Ni", "Ni", "Ni", "Ni", "Ni", "P", "P", "Ni", "Ni", "P", "P", "Ni", "Ni", "Ni", "Ni", "P", "P", "Ni", "Ni", "Ni", "Ni", "Ni", "Ni", "P", "P", "Ni", "Ni", "P", "P", "Ni", "Ni"], "cartesian_positions_angstrom": [[3.21, 1.778, -14.469], [-1.508, 4.502, -14.47], [0.6, 5.101, -14.064], [-0.973, 2.376, -14.064], [2.386, 4.07, -13.629], [0.813, 1.346, -13.629], [4.152, 3.05, -12.35], [2.58, 0.326, -12.35], [2.044, 2.451, -12.232], [-2.674, 5.175, -12.232], [1.591, 2.712, -10.561], [-3.127, 5.436, -10.561], [4.689, 2.74, -10.462], [3.116, 0.016, -10.462], [-0.038, 1.837, -9.931], [1.535, 4.561, -9.931], [3.193, 1.788, -9.786], [-1.525, 4.512, -9.786], [0.004, 1.813, -7.943], [1.576, 4.537, -7.943], [-1.578, 4.542, -7.848], [3.14, 1.818, -7.848], [1.566, 2.727, -7.32], [6.284, 0.003, -7.32], [0.005, 5.445, -7.306], [4.723, 2.721, -7.306], [-0.006, 0.003, -5.429], [-1.568, 2.721, -5.42], [3.15, -0.003, -5.42], [1.567, 2.727, -5.429], [1.573, 4.54, -4.75], [3.144, 1.816, -4.759], [-1.574, 4.54, -4.759], [0.0, 1.816, -4.75], [1.573, 4.54, -2.798], [3.145, 1.816, -2.798], [-1.573, 4.54, -2.798], [0.0, 1.816, -2.798], [0.0, 0.0, -2.226], [-1.573, 2.724, -2.226], [3.145, 0.0, -2.226], [1.573, 2.724, -2.226], [0.0, 0.0, -0.334], [-1.573, 2.724, -0.334], [3.145, 0.0, -0.334], [1.573, 2.724, -0.334], [1.573, 4.54, 0.334], [3.145, 1.816, 0.334], [-1.573, 4.54, 0.334], [0.0, 1.816, 0.334], [1.573, 4.54, 2.3], [3.145, 1.816, 2.3], [-1.573, 4.54, 2.3], [0.0, 1.816, 2.3], [0.0, 0.0, 2.872], [-1.573, 2.724, 2.872], [3.145, 0.0, 2.872], [1.573, 2.724, 2.872], [0.002, -0.001, 4.762], [-1.572, 2.724, 4.76], [3.145, -0.0, 4.76], [1.574, 2.723, 4.762], [1.572, 4.54, 5.428], [3.148, 1.814, 5.431], [-1.57, 4.538, 5.431], [-0.001, 1.816, 5.428], [1.571, 4.541, 7.382], [3.15, 1.813, 7.39], [-1.568, 4.536, 7.39], [-0.002, 1.816, 7.383], [1.575, 2.722, 7.954], [-3.143, 5.446, 7.954], [3.146, -0.001, 7.978], [4.719, 2.723, 7.979], [1.577, 2.722, 9.831], [-3.142, 5.444, 9.831], [3.147, -0.001, 9.88], [4.721, 2.722, 9.884], [0.012, 1.808, 10.508], [1.582, 4.534, 10.511], [3.143, 1.817, 10.598], [-1.575, 4.541, 10.598], [0.937, 1.274, 12.768], [2.519, 3.992, 12.77], [2.965, 1.913, 13.002], [-1.748, 4.645, 13.002], [0.697, 5.044, 13.236], [-0.884, 2.325, 13.248], [5.984, 0.177, 14.44], [1.265, 2.9, 14.44], [4.17, 1.218, 14.722], [-0.543, 3.949, 14.722], [3.615, 3.36, 15.168], [2.039, 0.638, 15.177], [-0.269, 1.97, 16.302], [1.294, 4.699, 16.294], [-2.865, 5.281, 16.561], [1.856, 2.563, 16.561], [-1.069, 4.244, 16.913], [3.652, 1.526, 16.913], [1.615, 0.882, 18.384], [3.19, 3.605, 18.392], [5.494, 0.456, 18.388], [0.778, 3.183, 18.388], [0.312, 5.266, 18.383], [-1.257, 2.54, 18.387], [-1.029, 4.226, 19.869], [3.688, 1.499, 19.869], [-2.832, 5.263, 20.192], [1.887, 2.54, 20.192], [1.343, 4.67, 20.537], [-0.229, 1.945, 20.534], [2.125, 0.586, 21.696], [3.699, 3.31, 21.694], [-0.483, 3.908, 22.044], [4.235, 1.184, 22.044], [1.329, 2.862, 22.35], [6.046, 0.138, 22.35], [0.804, 4.98, 23.759], [-0.769, 2.257, 23.759], [-1.601, 4.553, 23.88], [3.117, 1.829, 23.88], [2.657, 3.911, 23.835], [1.084, 1.187, 23.834], [1.265, 2.898, 25.27], [5.983, 0.175, 25.27], [-0.53, 3.935, 25.692], [4.188, 1.211, 25.692], [3.619, 3.355, 26.034], [2.046, 0.632, 26.035]]}}], "notes_on_the_results": {"notes": ["the search could add or remove atoms at the chemical potentials given, as if from a reservoir, and the interface energy includes what that gained; had the two crystals been their only source, with pure elements left over or the alloy's proportions shifted, the same cells would give 1.18 J/m², or less if those elements reacted in turn"]}, "run_times": ["structure search with the learned potential PET-MAD, 4 runs (89 to 130 atoms): 321 to 707 s each on 16 vCPUs (AMD EPYC, Intel Xeon).", "r²SCAN relaxation in our DFT code, 2 runs (130 atoms): 341 to 569 s each on 16 vCPUs (AMD EPYC, Intel Xeon).", "r²SCAN single point in our DFT code (130 atoms): 1,274 s on 16 vCPUs (AMD EPYC).", "r²SCAN single point in our DFT code (130 atoms): 182 s on 16 vCPUs (AMD EPYC)."]}